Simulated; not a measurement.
{"formula": "La3IrC4", "space_group": "C2/m", "property": "optical response and colour of a metal", "method": {"name": "r²SCAN", "program": "dft", "known_error": "In our tests on 21 metals, its reflectance near 633 nm missed the measured one by 4 percentage points in the median, but by 19 to 28 in copper, TiN and AuAl₂, and in an earlier test by 38 in VN."}, "notes": ["The spectrum is that of independent particles, without local fields or spin–orbit coupling. The free electrons' damping isn't calculated, but taken as 0.1 eV. The transitions between bands are smeared by 0.1 eV, and their lifetimes, which would smooth peaks and dips, are left out.", "A reflectance is a flat surface's at normal incidence, and the colour is that of its mirror reflection in daylight. They and ε are means over polarisations. The film is free-standing and has that mean ε, and the sunlight is AM1.5G. The sphere is far smaller than the wavelength, and a value for a range is a mean over photon energy. The dip is the lowest clear local minimum from 390 to 750 nm, and its place is only rough.", "r²SCAN misplaces the f levels of La, so the transitions from or to them are unreliable.", "The lowest plasmon is taken as the first energy at which ε₁ rises through zero with an ε₂ under 2, or under 5 if that zero is sharp. The strongest peak of energy loss can lie far higher. Over 8 eV ε₁ often grazes zero, so the plasmon can be many eV wide, and another zero could have counted. Its energy hasn't been tested against measurement."], "values": {"unscreened_plasma_energy_of_free_electrons_eV": 2.12, "least_unscreened_plasma_energy_over_polarisations_eV": 1.74, "polarisation_of_plasmon_and_onset": "in the direction in which the crystal conducts best", "lowest_plasmon_eV": 11.0, "interband_onset_eV": null, "reflectance_percent": {"450 nm": 36, "550 nm": 37, "633 nm": 47, "650 nm": 48}, "permittivity_at_633_nm": {"ε1": -1.6, "ε2": 9.2}, "dip_in_reflectance": {"wavelength_nm": 520, "reflectance_percent": 33}, "interband_ε2": {"0.5 eV": 47, "0.75 eV": 41, "1 eV": 39, "1.25 eV": 31, "1.5 eV": 19, "2 eV": 9.0, "3 eV": 9.8, "5 eV": 6.1}, "plasmonic_quality_−ε1/ε2_at_633_nm": 0.17, "colour_CIELAB": {"L*": 68, "a*": 9, "b*": 4, "C*": 10}, "sunlight_absorbed_by_an_opaque_piece_percent": 50, "daylight_through_a_10_nm_film_percent": 46, "width_of_hyperbolic_range_eV": 0.0, "absorption_of_a_small_sphere_in_water_um2_per_um3": {"400 to 700 nm": 20, "700 to 1350 nm": 6.8}, "mean_interband_ε2_from_800_to_2500_nm": 35}, "structure": {"cell": {"a": 16.858, "b": 3.888, "c": 4.457, "beta": 98.9}, "sites": [["La", "2a", 0, 0, 0], ["La", "4i", 0.1752, 0, 0.7126], ["Ir", "2d", 0, 0.5, 0.5], ["C", "4i", 0.3301, 0, 0.7751], ["C", "4i", 0.3993, 0, 0.6685]], "relaxed_in": "r²SCAN", "starting_structure": "a calculated one from the Alexandria database"}, "ground_state": {"method": "r²SCAN", "program": "dft", "energy_above_hull_meV_per_atom": 5, "magnetic_order": "none"}, "notes_on_the_results": {"notes": ["The free electrons' plasma energy is 2.12 eV (2.7 at 24° from a, 1.8 along b and 1.7 at 33° from c). The plasmon is given for light polarised in the direction in which the crystal conducts best. That polarisation's ε₁ first rises through zero at 0.28 eV, but with an ε₂ of 107 that is too damped to count as a plasmon. The lowest zero that is sharp, or has little loss, is the plasmon at 11.00 eV.", "Up to 8 eV, the mean ε₂ of the transitions between bands has a local peak of 10 at 3.1 eV. For light polarised in the direction in which the crystal conducts best, the ε₂ of the transitions between bands is already over 1 at 0.3 eV, the lowest energy that is looked at, so no onset is given. A clear window, in which it stays under 1 just above the plasmon, is looked for only where the plasmon lies under 5 eV.", "At 633 nm, by axis, ε is −9.9 + 9.4i at 4° from a, 2.5 + 8.4i at 11° from b and 2.6 + 9.8i at 12° from c. Depending on the polarisation, the reflectance runs from 34 to 66%, a contrast of 32 points.", "Between 0.5 and 5 eV, a small sphere of it in water absorbs with its most prominent peak at 2.24 eV, where its cross-section for each volume is 24 μm² per μm³ and ε is −2.5 + 6.2i for the polarisation that absorbs most. By 5 eV that cross-section has risen further, to 56. The sphere's plasmon needs ε₁ near −3.5 and a small ε₂.", "From 3.10 eV to 5.62 eV, ε₁ is negative for one polarisation and positive for another, and that is the widest of several such stretches. But to count as hyperbolic it has to be larger in size than ε₂ in both, and no such range is 0.05 eV wide. Within that stretch it comes nearest at 3.36 eV, where ε is −4.6 + 11i at 24° from a and 3.2 + 6.3i at 33° from c.", "The remaining notes are on the crystal's structure and ground state.", "The crystal's relaxation began in space group P-1 with 8 atoms in the primitive cell, and ended within 0.03 Å of the higher symmetry of space group C2/m."]}, "run_times": {"this_property": ["r²SCAN single point with independent-particle optics (8 atoms, 432 k-points, 118 bands, k·p interpolation between the k-points): 75 s on 16 vCPUs (AMD EPYC)."]}}